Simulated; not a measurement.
{"subject": "4H-SiC with In on 1.56% of the Si sites (7.6×10²⁰ cm⁻³)", "series": ["Dopants on 1.56% of the Si sites of 4H-SiC (7.6×10²⁰ cm⁻³)", "In on Si in 4H-SiC"], "host": {"name": "4H-SiC", "space_group": "P6_3mc", "conventional_vectors_ang": {"a": [1.539, -2.665, 0.0], "b": [-3.078, 0.0, 0.0], "c": [0.0, 0.0, -10.077]}, "about": "Its lattice was relaxed beforehand in our DFT code, with r²SCAN.", "conduction_edge_at": "M", "valence_edge_at": "Γ"}, "cell": {"about": "One neutral dopant in a periodic cell with the undoped lattice, so the dopants form an ordered array, all of them substitutional, with no pairs, clusters or compensating defects. It doesn't show whether so much can be dissolved, or how much of it would be active in a real sample. In particular, one neutral dopant can't form a negative DX centre by taking another's electron.", "formula": "Si63C64In", "nearest_dopants_apart_ang": 10.1, "vectors_ang": [[0.0, 0.0, 10.077], [12.311, 0.0, 0.0], [-6.156, 10.662, 0.0]]}, "structure": {"method": "r²SCAN in VASP 6.6.1 (our patched build), on a k-mesh of 3×3×3, through Γ, with our own optimiser. PBEsol first relaxed 12 starts with no symmetry in a cell of 72 atoms: the dopant on each of the 2 distinct sites, and on the best one or two, with its neighbours moved out or in, with a bond broken in either of two ways, and shaken. r²SCAN then relaxed the lowest few there, each with the symmetry that it nearly had, and the best once more with no symmetry and a bond stretched. The lowest, and up to three others that might be lower at this concentration, were then relaxed in this cell. A form with less symmetry is taken only if it's lower by about 0.03 eV. In r²SCAN, a dopant whose valence differs from the replaced atom's began with a moment, and unless one is given lost it, or was lower without it. A hybrid's own relaxation, which wasn't run, might trap a carrier that this leaves free.", "site": "Si 2b, beside 4 C (hexagonal)", "point_group": "3m", "keeps_the_site's_symmetry": true, "dopant's_move_ang": 0.01, "bonds_ang": ["C 2.113", "C 2.129", "C 2.129", "C 2.129"], "the_replaced_atom's_bonds_ang": ["C 1.886", "C 1.886", "C 1.886", "C 1.895"], "atoms_near_the_dopant_ang": ["In 0.000 0.000 0.000", "C 0.000 0.000 2.113", "C 1.732 1.000 -0.728", "C -1.733 1.000 -0.728", "C 0.000 -2.000 -0.728", "Si -1.564 2.686 -0.016", "Si 1.545 -2.697 -0.016", "Si 3.108 0.011 -0.016", "Si 1.564 2.686 -0.016", "Si -3.108 0.011 -0.016", "Si -1.545 -2.697 -0.016", "Si 1.544 0.892 2.553", "Si -1.544 0.892 2.553", "Si 0.000 -1.783 2.553", "Si 1.568 0.905 -2.556", "Si -1.568 0.905 -2.556", "Si 0.000 -1.811 -2.556", "C -1.541 2.662 1.882", "C 1.535 -2.666 1.882", "C 3.076 0.003 1.882", "C 1.541 2.662 1.882", "C -3.076 0.003 1.882", "C -1.535 -2.666 1.882", "C 0.000 3.555 -0.641", "C 3.078 -1.777 -0.641", "C -3.078 -1.777 -0.641", "C 1.541 -0.890 -3.150", "C 0.000 1.779 -3.150", "C -1.541 -0.890 -3.150"], "other_forms": [{"energy_over_it_eV": 0.04, "site": "Si 2a, beside 4 C (quasi-cubic)", "point_group": "3m", "keeps_the_site's_symmetry": true, "dopant's_move_ang": 0.02, "bonds_ang": ["C 2.112", "C 2.130", "C 2.130", "C 2.130"]}], "notes": ["Another site or form lies close, and the other methods might prefer it."]}, "lattice_strain": {"method": "r²SCAN in VASP 6.6.1 (our patched build): the doped cell's stress, less the undoped cell's and corrected for the plane waves' cutoff and the forces left on its atoms, over the host's stiffness. This is the strain that would free the cell, to first order, averaged over the dopant's orientations. It includes the free carriers' own effect. The bands below are at the undoped lattice, and the gap's further change is the undoped host's under this strain, in r²SCAN.", "known_error": "Against measured lattices, for 17 dopants in Si, Ge, diamond, GaAs, GaSb and two oxides, the median error in the strain over the dopants' density was 0.25 Å³, or 9%, with every sign right, which passed our check. In those oxides, Nb's in SrTiO₃ was 1% too large, and Sn's in In₂O₃ 37% too small. It has no layered host.", "mean_linear_strain_percent": 0.264, "by_axis_percent": {"across c": 0.234, "along c": 0.323}, "linear_strain_over_the_dopants'_density_ang3": 3.49, "gap's_further_change_eV": -0.009}, "bands": {"method": "Each method is a self-consistent run in VASP 6.6.1 (our patched build) on the structure above, with a Gaussian smearing of 0.08 eV and no spin–orbit coupling. Our own script unfolds its orbitals by projecting them on the host's Bloch states. A doped cell's band edge is where most of the weight of the host's edge state has gone, so the dopant's own states may lie in the gap beyond it. Where the dopant splits degenerate states, an edge or valley is the mean of those that fold onto one k-point of the cell. Changes are from the same cell with no dopant, and an edge's own shift is against the mean potential at the cores of the host's atoms beyond the dopant's neighbours. A share on an atom is that of the weight within all the atoms' spheres. Carriers count as free where over half of their orbital (or 35%, if that gives a whole number of them) lies on the host's few states nearest the edge, or nearly all on its nearest dozen, and the edge itself holds some. Two filled orbitals that share one such state evenly count as one. The plane waves reach 430 eV, with the PAW files C_GW, In_d_GW and Si_GW. Levels are from the doped cell's valence edge, and their ranges are over the k-points that were run. The dopant's own are the states with over a quarter of their weight on it, within the energies that were looked at. For these levels, an edge that isn't well defined is taken as the undoped cell's, aligned by the potential at the cores, or, in a cell with no free carriers or partly filled band, as its lowest empty level, if that is higher.", "known_error": "Which of a dopant's carriers are bound, and its own levels, weren't checked against measurements, and one dopant in a cell can't be a mixture of charge states. Mo on 6.25% of In₂O₃'s In sites has no free electrons here in HSE06, though measured Mo-doped films have 2 to 5×10²⁰ cm⁻³. In our tests on F in ZnO and Al in Si, a cutoff of 620 eV with finer grids moved the meta-GGAs' change of gap, Fermi level and mass by at most 1%. For Al in 54 atoms of Si, a finer k-mesh moved HSE06's by 3%, 1% and under 1%. The array's shape matters. For 147 dopants in two shapes of cell, scaled to one concentration, r²SCAN's change of gap differed by a median of 0.012 eV (28% of it), and for one in ten by over 0.04 eV, or more than its own size.", "HSE06, a screened hybrid": {"k_mesh": "2×2×2, shifted off Γ", "spin": "It was started with a moment, and the array's moments are all parallel. An edge's level is the two spins' mean.", "outcome": "The dopant mixes so strongly with the host's valence band that its holes are neither clearly free nor clearly bound, so they are given no number, Fermi level or mass.", "moment_bohr_magnetons": {"cell": 1.0, "in_the_dopant's_sphere": 0.06, "in_its_neighbours'": 0.26}, "undoped_gap_eV": 3.136, "conduction_edge": {"shift_eV": 0.048, "weight_kept_percent": 98, "on_the_dopant_percent": 0.9, "minority_spin_over_majority_eV": 0.005}, "valence_edge": {"note": "It isn't well defined, since the dopant spreads its weight over levels that lie well apart.", "split_in_the_minority_spin_between": [{"shift_eV": -0.157, "weight_percent": 56}, {"shift_eV": 0.385, "weight_percent": 41}]}, "impurity_bands_in_the_gap": [{"spin": "minority", "mean_eV": 0.3, "range_eV": [0.28, 0.38], "filled_percent": 24, "on_the_dopant_percent": 12, "on_its_neighbours_percent": 29, "can_hold_electrons": 1}], "energies_looked_at_eV": [-1.1, 6.7]}, "r²SCAN, a meta-GGA": {"k_mesh": "4×4×4, shifted off Γ", "spin": "It was started with a moment, and the array's moments are all parallel. An edge's level is the two spins' mean.", "outcome": "The dopant mixes so strongly with the host's valence band that its holes are neither clearly free nor clearly bound, so they are given no number, Fermi level or mass.", "undoped_gap_eV": 2.605, "conduction_edge": {"shift_eV": 0.054, "weight_kept_percent": 98, "on_the_dopant_percent": 0.9, "minority_spin_over_majority_eV": 0.002}, "valence_edge": {"note": "It isn't well defined, since the dopant spreads its weight over levels that lie well apart.", "split_in_the_minority_spin_between": [{"shift_eV": -0.195, "weight_percent": 40}, {"shift_eV": 0.178, "weight_percent": 57}]}, "impurity_bands_in_the_gap": [{"spin": "minority", "mean_eV": 0.07, "range_eV": [-0.02, 0.18], "filled_percent": 47, "on_the_dopant_percent": 10, "on_its_neighbours_percent": 25, "can_hold_electrons": 1}], "energies_looked_at_eV": [-1.1, 6.2]}, "TASK, a meta-GGA made for band gaps": {"k_mesh": "4×4×4, shifted off Γ", "spin": "It was started with a moment, and the array's moments are all parallel. An edge's level is the two spins' mean.", "outcome": "The dopant mixes so strongly with the host's valence band that its holes are neither clearly free nor clearly bound, so they are given no number, Fermi level or mass.", "undoped_gap_eV": 2.955, "conduction_edge": {"shift_eV": 0.055, "weight_kept_percent": 98, "on_the_dopant_percent": 0.9, "minority_spin_over_majority_eV": 0.001}, "valence_edge": {"note": "It isn't well defined, since the dopant spreads its weight over levels that lie well apart.", "split_in_the_minority_spin_between": [{"shift_eV": -0.208, "weight_percent": 39}, {"shift_eV": 0.18, "weight_percent": 59}]}, "impurity_bands_in_the_gap": [{"spin": "minority", "mean_eV": 0.06, "range_eV": [-0.03, 0.18], "filled_percent": 49, "on_the_dopant_percent": 10, "on_its_neighbours_percent": 25, "can_hold_electrons": 1}], "energies_looked_at_eV": [-1.1, 6.5]}, "LAK, a meta-GGA made for gaps and bonding": {"k_mesh": "4×4×4, shifted off Γ", "spin": "It was started with a moment, and the array's moments are all parallel. An edge's level is the two spins' mean.", "outcome": "The dopant mixes so strongly with the host's valence band that its holes are neither clearly free nor clearly bound, so they are given no number, Fermi level or mass.", "moment_bohr_magnetons": {"in_the_dopant's_sphere": 0.05, "in_its_neighbours'": 0.15}, "undoped_gap_eV": 3.008, "conduction_edge": {"shift_eV": 0.047, "weight_kept_percent": 98, "on_the_dopant_percent": 0.9, "minority_spin_over_majority_eV": 0.002}, "valence_edge": {"note": "It isn't well defined, since the dopant spreads its weight over levels that lie well apart.", "split_in_the_minority_spin_between": [{"shift_eV": -0.177, "weight_percent": 48}, {"shift_eV": 0.23, "weight_percent": 50}]}, "impurity_bands_in_the_gap": [{"spin": "minority", "mean_eV": 0.13, "range_eV": [0.04, 0.23], "filled_percent": 32, "on_the_dopant_percent": 12, "on_its_neighbours_percent": 28, "can_hold_electrons": 1}], "energies_looked_at_eV": [-1.1, 6.5]}}, "run_times": ["PBEsol relaxation of a doped cell in VASP, 12 runs (72 atoms): 150 to 510 s each on 8 vCPUs (AMD EPYC, Intel Xeon).", "r²SCAN relaxation of a doped cell in VASP, 8 runs (72 to 128 atoms): 745 to 3,072 s each on 32 vCPUs (AMD EPYC, Intel Xeon).", "r²SCAN bands of the doped cell in VASP, 2 runs (128 atoms): 1,926 to 2,374 s each on 32 vCPUs (AMD EPYC).", "r²SCAN stress of the doped cell in VASP (128 atoms): 3,413 s on 32 vCPUs (AMD EPYC).", "r²SCAN stress of the undoped cell in VASP (128 atoms): 677 s on 32 vCPUs (AMD EPYC).", "r²SCAN bands of the undoped cell in VASP (128 atoms): 928 s on 32 vCPUs (AMD EPYC).", "r²SCAN bands of the undoped cell with carriers in a uniform background in VASP (128 atoms): 937 s on 32 vCPUs (AMD EPYC).", "TASK bands of the doped cell in VASP (128 atoms): 1,999 s on 32 vCPUs (AMD EPYC).", "TASK bands of the undoped cell in VASP (128 atoms): 501 s on 32 vCPUs (Intel Xeon).", "TASK bands of the undoped cell with carriers in a uniform background in VASP (128 atoms): 622 s on 32 vCPUs (Intel Xeon).", "LAK bands of the doped cell in VASP (128 atoms): 2,160 s on 32 vCPUs (AMD EPYC).", "LAK bands of the undoped cell in VASP (128 atoms): 839 s on 32 vCPUs (AMD EPYC).", "LAK bands of the undoped cell with carriers in a uniform background in VASP (128 atoms): 859 s on 32 vCPUs (AMD EPYC).", "HSE06 bands of the doped cell in VASP (128 atoms): 16,165 s on 32 vCPUs (Intel Xeon).", "HSE06 bands of the undoped cell in VASP (128 atoms): 6,507 s on 32 vCPUs (AMD EPYC)."]}